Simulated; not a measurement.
{"property": "binding energies and charge levels of a defect pair", "host": "4H-SiC", "formula": "SiC", "space_group": "P6_3mc", "defect": "Ge on a site of Si next to P on a site of Si", "symbol": "Ge_Si–P_Si", "method": "The defects' values and the gaps are calculated by DFT, and not measured. The main ones are the hybrid HSE06's, with r²SCAN's beside them where those were obtained. The program is the DFT code, a plane-wave PAW code, at 420 eV, with one mean-value k-point in each supercell. In every functional the cell is held at r²SCAN's lattice, and the host's sites and the distances between them are r²SCAN's. At each charge r²SCAN relaxed many starts in the small cell (sites, bonds made or broken, spins and random moves), and the best of those in the main cell. HSE06 then relaxed the best few at the charges that might be stable, with further starts where a carrier might settle on one atom. In the main cell the lowest states' energies add r²SCAN's change from that k-point to a 2×2×2 mesh. Charged cells have Kumagai and Oba's correction (Phys. Rev. B 89, 195205), by our own code, with the static permittivity. Band edges are the perfect crystal's in the same functional, a hybrid's from a coarse mesh plus r²SCAN's change to a fine one, and they aren't shifted to the measured gap. As a check of the size, r²SCAN's lowest structures were relaxed again in the large cell. There is no spin–orbit coupling, dispersion term or vibrational energy. Each run's spin is collinear and fixed. Open shells with no net spin were tried only on dangling bonds in a covalent crystal, or where some moments had turned over by themselves. Holes on separate anions were mostly tried only with parallel spins, so their net spin is undecided.", "known_error": "Against 60 measured levels of pairs, most of them in Si and none a deep one in an oxide, this method's HSE06 missed by 0.09 eV on average and by at most 0.42, so close levels or spins may be in the wrong order, and 14 of the 60 came out metastable or at or beyond a band's edge. Against 18 measured binding energies HSE06 missed by 0.21 eV on average and by at most 0.74, nearly always binding too strongly. Other functionals' values weren't checked against measurements. Levels in wide-gap oxides and nitrides are probably less sure, since they move with the share of exact exchange. The large cell moved about 95% of r²SCAN's levels and bindings by 0.09 eV or less, though it tends to move a layered host's further. Searching 61 defects again, with three times the random moves, found a lower state in HSE06 for 5 of them, by 0.2 to 0.5 eV, and at 7 of 183 stable charges.", "definitions": "The two parts are nearest neighbours of their kinds of site, and an interstitial lies beside its partner or on an atom beside it. A binding energy is the separate parts' energy less the pair's, so it's positive where they attract. At a fixed charge the parts share it in the cheapest way that their counted states allow, which may leave a hole (h⁺) or an electron (e⁻) to the crystal. At a given Fermi level each has its own stable charge, and electrons come and go at that level. A neutral defect is the lowest of its neutral state and its charged ones with their carriers given to the crystal, at the band's edge or self-trapped. Each charge has the lowest sites, shape and spin that were found for it, so a level may join states on unlike sites. Levels are thermodynamic. Stable charges, structures and unlabelled values are HSE06's. A level at or just beyond an edge is of a localised state, and may lie inside the real gap, above all where HSE06's is too narrow. Another functional's values are for the same charges, from its own valence band, and may lie outside its own gap. They're left out where no such state was obtained in it, or its lowest isn't counted. A state isn't counted if a carrier has over 30% of its weight spread on the far half of the atoms, so shallow, hydrogen-like levels are missing, and such a donor or acceptor shows as charged across the gap. Nor is one in which the host breaks down at an extreme charge, by joining its anions with more holes than the parts bring or by further atoms leaving their sites, though most that have a milder charge's shape do count, as do most pairs with v_O at +2. Such states weren't searched in full. A state's energy is its cell's less the perfect cell's, with its electrons exchanged at the valence band's top and no reservoir for its atoms. Its nearest atoms are in Å from its middle. An atom's moment is the spin in its share of the cell, which can be a neighbour's dangling bond's. A small v is a vacancy.", "notes_with_values_in_HSE06_unless_they_name_another_method": [], "band_gap_eV": {"HSE06": 3.14, "r2SCAN": 2.6}, "binding_energies": {"at_fixed_charge": [{"reaction": "Ge_Si(0) + P_Si(+1) → Ge_Si–P_Si(+1)", "binding_eV": {"HSE06": 0.03, "r2SCAN": 0.03, "r2SCAN_in_the_large_cell": 0.03}}], "by_fermi_level_in_HSE06": [{"fermi_level": "the valence band's top", "reaction": "Ge_Si(0) + P_Si(+1) → Ge_Si–P_Si(+1)", "binding_eV": {"HSE06": 0.03}}, {"fermi_level": "mid-gap", "reaction": "Ge_Si(0) + P_Si(+1) → Ge_Si–P_Si(+1)", "binding_eV": {"HSE06": 0.03}}, {"fermi_level": "the conduction band's bottom", "reaction": "Ge_Si(0) + P_Si(+1) → Ge_Si–P_Si(+1)", "binding_eV": {"HSE06": 0.03}}], "between_neutral_defects_in_HSE06": {"binding_eV": {"HSE06": 0.03}, "with_their_carriers_in_the_crystal": ["Ge_Si–P_Si(+1)", "P_Si(+1)"]}, "further_apart_in_r2SCAN": {"charge": 1, "about": "Some pairings beyond nearest neighbours, on the nearest pair's kinds of site, each relaxed once at its spin, with no search. A negative energy means that it's bound more strongly.", "pairings": [{"sites_apart_Å": 4.36, "energy_above_the_nearest_pair_eV": {"r2SCAN": 0.02}}]}}, "stable_charges_in_HSE06": [1], "charge_transition_levels": [], "parts_alone": {"Ge_Si": {"stable_charges_in_HSE06": [0], "charge_transition_levels": []}, "P_Si": {"stable_charges_in_HSE06": [1], "charge_transition_levels": []}}, "states": [{"method": "HSE06, with r²SCAN's change to the finer mesh in its energy", "charge": 1, "stable_for_fermi_levels_eV": [0.0, 3.14], "net_spin_μB": 0, "structure": "One Ge lies on a 4-fold site of Si, with 4 C at 1.94 to 1.99 Å. One P lies on a 4-fold site of Si, with 4 C at 1.81 to 1.82 Å. Those two atoms are 3.10 Å apart.", "energy_eV": {"HSE06": -3778.793}, "of_which_Kumagai_Oba_correction_eV": 0.22, "nearest_atoms": ["Ge 0.78 0.45 1.26", "P -0.78 -0.45 -1.26", "C -0.82 -0.48 0.55", "C -2.26 -1.30 -1.86", "C 0.71 -1.30 -1.86", "C -0.77 1.27 -1.86", "C 2.36 -0.48 0.61", "C 0.77 2.28 0.61", "C 0.76 0.44 3.22"], "next_state_found": {"method": "HSE06, with r²SCAN's change to the finer mesh in its energy", "higher_by_eV": {"HSE06": 0.03}, "net_spin_μB": 0, "structure": "One Ge lies on a 4-fold site of Si, with 4 C at 1.94 to 1.99 Å. One P lies on a 4-fold site of Si, with 4 C at 1.80 to 1.82 Å. Those two atoms are 3.10 Å apart."}}], "search": {"charges_tried": [-1, 0, 1, 2, 3], "r2SCAN_relaxations_in_the_small_cell": 272, "r2SCAN_relaxations_in_the_main_cell": 14, "HSE06_relaxations": 3}, "host_crystal": {"lattice": "relaxed in r²SCAN", "primitive_cell_Å": ["3.0775 0.0000 0.0000", "-1.5388 2.6652 0.0000", "0.0000 0.0000 10.0765"], "atoms_Å": ["Si 0.0000 0.0000 10.0762", "Si 0.0000 0.0000 5.0380", "Si 0.0000 1.7768 2.5194", "Si 1.5388 0.8884 7.5577", "C 0.0000 0.0000 1.8885", "C 0.0000 0.0000 6.9268", "C 0.0000 1.7768 4.4143", "C 1.5388 0.8884 9.4526"], "static_permittivity_in_r2SCAN_xx_yy_zz": [9.7, 9.7, 10.4], "supercells": {"small": {"atoms": 96, "nearest_image_Å": 10.7}, "main": {"atoms": 160, "nearest_image_Å": 12.3, "matrix": [[0, 4, 0], [2, -1, -1], [-5, -2, 0]], "k_point": [0.188, 0.145, 0.25]}, "large": {"atoms": 320, "nearest_image_Å": 15.9}}}, "run_times": ["search of many r²SCAN relaxations, four at a time, in the small cell, 8 runs (96 atoms): 518 to 1,181 s each on 16 vCPUs (AMD EPYC, Intel Xeon).", "r²SCAN relaxation, in the main cell, 18 runs: 28 to 91 s each on 8 vCPUs (AMD EPYC).", "HSE06 band edges, in the primitive cell (8 atoms): 8 s on 32 vCPUs (AMD EPYC).", "r²SCAN band edges, in the primitive cell, 2 runs (8 atoms): 6 to 10 s each on 32 vCPUs (AMD EPYC).", "HSE06 relaxation, in the main cell, 4 runs: 5 s each on one H100.", "r²SCAN single point, in the main cell on 2×2×2 k-points, 10 runs: 31 to 127 s each on 16 vCPUs (AMD EPYC, Intel Xeon).", "r²SCAN single point, in the main cell, 3 runs: 22 s each on 8 vCPUs (AMD EPYC).", "r²SCAN relaxation, in the large cell: 31 s on 32 vCPUs (AMD EPYC).", "r²SCAN relaxation, in the large cell: 4 s on one H100."]}